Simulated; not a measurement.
{"formula": "YMgRh2", "space_group": "P4/mmm", "property": "plasma frequency and Fermi velocity", "method": {"name": "r²SCAN", "program": "The DFT code and BoltzTraP2 26.3.1", "known_error": "In our tests on 28 metals, its plasma frequencies missed the measured ones by 13% in the median and were mostly too high, most of all in the magnets Fe and FeSn, at 1.7 and 2.6 times the measured."}, "notes": ["BoltzTraP2 interpolated the bands from 256 irreducible k-points. The sums over the Fermi surface are at 300 K, without spin–orbit coupling. The plasma frequency is Drude's, unscreened. All electrons are taken to have one mean free path λ, which isn't calculated. Correlations that make electrons heavier are left out."], "structure": {"cell": {"a": 3.294, "c": 6.388}, "sites": [["Y", "1a", 0, 0, 0], ["Mg", "1b", 0, 0, 0.5], ["Rh", "2h", 0.5, 0.5, 0.269]], "relaxed_in": "r²SCAN", "starting_structure": "a calculated one from the Open Quantum Materials Database"}, "values": {"plasma_frequency_eV": 5.23, "rms_fermi_velocity_1e5_m_per_s": 7.19, "resistivity_times_mean_free_path_1e-16_ohm_m2": 13.8, "lowest_plasma_frequency_eV": 4.88, "highest_plasma_frequency_eV": 5.87, "resistivity_times_mean_free_path_along_best_axis_1e-16_ohm_m2": 10.8, "resistivity_times_mean_free_path_along_worst_axis_1e-16_ohm_m2": 16.1}, "ground_state": {"method": "r²SCAN", "program": "dft", "energy_above_hull_meV_per_atom": 22, "magnetic_order": "none"}, "notes_on_the_results": {"notes": ["The plasma frequency is 4.88 eV in the ab plane and 5.87 along c, with a root mean square of 5.23. On their own k-mesh, these sums have 0.35 states per eV and atom at the Fermi level.", "The resistivity times λ is 16.1 × 10⁻¹⁶ Ω m² in the ab plane and 10.8 along c, with a harmonic mean of 13.8.", "The remaining notes are on the crystal's structure and ground state.", "The crystal lies 22 meV per atom above another structure of this formula, one from the Materials Project in space group Fm-3m."]}, "run_times": {"this_property": ["r²SCAN single point with band energies, 3 runs (4 atoms, 600 k-points): from 5 s (bands at 108 k-points) to 11 s (bands at 256 k-points) on 4 vCPUs (Intel Xeon), summing to 23 s.", "BoltzTraP2, band interpolation and Boltzmann transport, 2 runs (4 atoms, 5 bands): 8 s (256 irreducible k-points) and 9 s (108 irreducible k-points) on 4 vCPUs (AMD EPYC).", "Together these used 2.7 vCPU-minutes."]}}